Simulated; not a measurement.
{"formula": "Zr3Co2NiAl3", "space_group": "P-62m", "property": "Bader charges", "method": {"name": "r²SCAN, with Bader's analysis of the density", "program": "our DFT code", "known_error": "In our tests on over 100 crystals, our DFT code's and VASP's mean charges of an element differed by 0.01 e in the median, and by about 0.3 e at most, in perchlorates, where our DFT code's match a calculation with all the electrons."}, "notes": ["A Bader charge is not an oxidation state: in a salt it's usually smaller, and in an alloy it also counts how the atoms share the space.", "Our own script averages the atoms' charges, and gives any maximum of the density on a bond between two like atoms of a non-metal or metalloid to those atoms.", "Electrons between the atoms, as in an electride, count as an atom's unless the density has a maximum there.", "The remaining notes are on the crystal's structure and ground state.", "r²SCAN can give a metal moments that are too large, or that the real one lacks, and can choose the wrong order."], "structure": {"cell": {"a": 6.966, "c": 3.37}, "sites": [["Zr", "3f", 0.411, 0, 0], ["Co", "2d", "1/3", "2/3", 0.5], ["Ni", "1a", 0, 0, 0], ["Al", "3g", 0.7504, 0, 0.5]], "relaxed_in": "r²SCAN", "starting_structure": "a calculated one from the Open Quantum Materials Database"}, "values": {"mean_charges_e": {"Zr": 1.43, "Co": -1.93, "Ni": -3.01, "Al": 0.86}, "mean_basin_volumes_Å3": {"Zr": 14.3, "Co": 20.4, "Ni": 24.0, "Al": 11.3}}, "ground_state": {"method": "r²SCAN", "program": "our DFT code", "energy_above_hull_meV_per_atom": 0, "magnetic_order": "antiferromagnetic"}, "run_times": {"this_property": ["Our DFT code, r²SCAN single point with Bader charges (9 atoms, 735 k-points, spin-polarised): 33 s on 16 vCPUs (AMD EPYC)."]}}